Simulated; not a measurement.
{"formula": "LiTiF5", "space_group": "C2/c", "property": "point defect", "of": {"defect": "Mg on Li's site"}, "method": {"name": "r²SCAN supercell at one k-point, searched from several starting structures in PBEsol, corrected for its size, and set against HSE06's band edges", "program": "VASP 6.6.1, with our DFT code for the band edges and the permittivity, and pydefect 0.10.1 for the correction"}, "notes": ["Charges from +1 to −1 were calculated, in a supercell of 70 atoms whose images lie 10.1 Å apart. There, at one mean-value k-point, away from Γ, VASP relaxed ten defect structures with PBEsol, and then, with r²SCAN, the best at each charge that the defect held. A relaxation stops, often at its first step in the second functional, once it is predicted to gain under 4 meV more in the first or 8 meV in the second, and that gain is counted. One that runs out of steps may have up to 50 meV left. The size correction (after Kumagai and Oba) uses a static permittivity of 5 to 26 by axis.", "The remaining notes are on the crystal's structure and ground state.", "The gap of a halide in r²SCAN is typically 25 to 35% too narrow, by our tests."], "caution": "Some of these results are doubtful; see the notes after them.", "structure": {"cell": {"a": 8.129, "b": 6.733, "c": 7.559, "beta": 118.66}, "sites": [["Li", "4e", 0, 0.4414, 0.25], ["Ti", "4a", 0, 0, 0], ["F", "4e", 0, 0.9296, 0.25], ["F", "8f", 0.0299, 0.2632, 0.4564], ["F", "8f", 0.2445, 0.4653, 0.861]], "relaxed_in": "r²SCAN", "starting_structure": "a calculated one from the Alexandria database"}, "values": {"host_band_gap_eV": 6.38, "stable_charges": [1, 0], "further_charges_may_be_stable": true, "transition_levels": [{"charges": "+1/0", "above_valence_band_eV": 4.34, "below_conduction_band_eV": 2.04, "kind": "electron localised at the defect"}], "formation_energy_with_fermi_level_at_valence_band_top_eV": {"+1": -4.44, "0": -0.1}, "formation_energy_with_fermi_level_in_mid_gap_eV": -1.25, "growth_for_these_energies": {"favours_the_defect": "most", "chemical_potentials_from_elements_at_0_K_eV": {"Mg": -5.6, "Li": -3.52}, "in_equilibrium_with": ["the phases into which the crystal would decompose, in its place", "solid TiF₄ from the Materials Project", "solid Li₂TiF₆ from the Materials Project", "solid Li₂Ti₄F₁₇ from our own calculations", "solid MgTiF₆ from the Materials Project"]}, "unpaired_electrons": {"+1": 0, "0": 1}, "capture_of_a_carrier": {"charge_before": 0, "captures": "hole", "zero_phonon_line_eV": 4.34, "relaxation_energy_eV": 1.57, "mean_phonon_energy_meV": 70, "huang_rhys_factor": 22.5, "classical_barrier_to_nonradiative_capture_eV": 1.22, "emission_peak_if_radiative_eV": 2.77, "emission_width_at_300_K_eV": 0.83}}, "ground_state": {"method": "r²SCAN", "program": "our DFT code", "energy_above_hull_meV_per_atom": 12, "magnetic_order": "none"}, "notes_on_the_results": {"notes": ["Aligned by the mean electrostatic potential, HSE06's valence-band top lies 1.05 eV below r²SCAN's, and its conduction-band bottom 0.63 eV above r²SCAN's, whose gap is 4.69 eV with the supercell's settings. Unless it is said below, a deep level stays put while those edges move, so its depth changes by that edge's shift.", "At the level (+1/0) the electron is localised on a single Ti (one with 6 F neighbours). Its energy is taken from the orbital that it fills, in the distorted cell with that orbital empty, since r²SCAN would spread it out, and moves with the conduction-band bottom from r²SCAN to HSE06. It isn't known whether the defect can turn negative, since no starting structure put a second electron into the first one's distortion.", "At a charge of +1, it has 5 F at 1.89 to 2.11 Å, where Li had 4 F at 1.86 to 1.89 Å, and lies 0.4 Å off the site. At a charge of 0 the defect has the localised electron. 90% of its orbital is on one Ti. The Ti's 6 bonds to F, of 1.82 to 1.96 Å, lengthen by between 0.04 and 0.16 Å.", "These energies put the crystal 12 meV per atom above its competing phases of other formulas, which is within the functional's error, so it is taken as level with them, which narrows the chemical potentials' range or fixes them.", "At a charge of 0 the defect can capture a hole from the valence-band top, which frees 4.34 eV. The atoms then move, by 2.5 amu^½ Å in mass-weighted distance, and give 1.57 eV to phonons, so the emission peaks at 2.77 eV. Of that relaxation, 0.63 eV is the correction for the cell's size, mostly for the ions' polarisation beyond it. The motion and its forces are only those within the cell. By the forces that set off that motion, the phonons' mean energy is 70 meV, and so the Huang–Rhys factor is 23. That makes the band 0.78 eV wide at half its height in the cold, and 0.83 eV at 300 K. The two states' parabolas cross 1.2 eV up, which is the classical barrier to capture without light. Any error in HSE06's gap passes into these energies. Stiff modes rule the phonons' mean energy, so the Huang–Rhys factor is a lower bound. The hole is taken from its band's edge, though by this method it first traps itself in this crystal, by 2.10 eV, which would lower the zero-phonon line by as much. In our tests in GaN, this method's emission peaks were 0.15 to 0.9 eV too low.", "At a charge of −1 the extra electrons spread widely from each of the search's usual starting structures that settled in PBEsol, whose conduction band lies too low. A DX centre isn't ruled out.", "By this method an electron also traps itself in the perfect crystal, by 1.35 eV, so no more than the rest of its depth binds it to the defect.", "F₂ is taken as no richer than at 1000 K and 1 bar, and all else is at 0 K. With the Fermi level less than 4.44 eV above the valence-band top its energy is below zero, so it would form until it had pushed the Fermi level back.", "Only the nearest neighbours are listed, so longer bonds may be left out. HSE06 often makes so wide a gap too narrow, by a few tenths of an eV or, in the widest, by over 2 eV, so levels may lie further from one edge or both than is given, and one just inside the true gap may be missed. The edges' error also passes into the formation energies of charged states, and of those with a shallow or localised carrier."], "on_the_method": {"known_error": "Twenty donors' levels were 0.15 eV from measured ones on average, but the seven deeper than 0.1 eV were 0.4 off and the worst 1.4; formation energies were 0.5 eV off for Schottky and Frenkel pairs, nearly all in halides, and a like calculation of neutral oxygen vacancies was 0.8 eV off."}}, "run_times": {"this_property": ["Our DFT code, r²SCAN single point (14 atoms, 63 k-points): 12 s on 4 vCPUs (Intel Xeon).", "Our DFT code, HSE06 single point with band energies (14 atoms, 32 k-points, bands at 1 k-point): 27 s on 16 vCPUs (Intel Xeon).", "Our DFT code, r²SCAN single point with band energies (14 atoms, 128 k-points, bands at 4 k-points): 10 s on 4 vCPUs (Intel Xeon).", "Our DFT code, r²SCAN DFPT Γ-point phonons, permittivity and Born charges with their ground state (14 atoms, 63 k-points, further k-points of its own for the field's response): 40 s on 16 vCPUs (Intel Xeon).", "pydefect, finite-size charge corrections, 18 runs: 2 to 3 s each on 4 vCPUs, summing to 37 s.", "Its runs, timed or not, include those on the perfect crystal, and any on an element, but not those behind its hull of competing phases."]}}